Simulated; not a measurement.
{"formula": "HfZrTiNi3PdAs4", "space_group": "Pm", "property": "band gap", "method": {"name": "HSE06, without phonons or spin–orbit coupling, but for the values that name the coupling", "program": "dft", "known_error": "In our tests HSE06 closed several narrow gaps, of up to 0.3 eV, and an optical one of 0.75 eV. A zero can also be false where the real crystal has a lower symmetry."}, "structure": {"cell": {"a": 6.364, "b": 3.797, "c": 7.242, "beta": 90.84}, "sites": [["Hf", "1a", 0, 0, 0], ["Zr", "1b", 0.0686, 0.5, 0.6178], ["Ti", "1b", 0.5617, 0.5, 0.483], ["Ni", "1a", 0.9046, 0, 0.3637], ["Ni", "1b", 0.1541, 0.5, 0.2509], ["Ni", "1b", 0.6832, 0.5, 0.8688], ["Pd", "1a", 0.3891, 0, 0.7483], ["As", "1a", 0.2931, 0, 0.3998], ["As", "1a", 0.7728, 0, 0.6748], ["As", "1b", 0.3028, 0.5, 0.9558], ["As", "1b", 0.7659, 0.5, 0.1902]], "relaxed_in": "r²SCAN", "starting_structure": "a calculated one from the Open Quantum Materials Database"}, "values": {"band_gap_eV": 0.0, "band_gap_with_spin_orbit_eV": 0.0}, "ground_state": {"method": "r²SCAN", "program": "dft", "energy_above_hull_meV_per_atom": 28, "band_gap_eV": 0.0, "band_gap_with_spin_orbit_eV": 0.0, "magnetic_order": "none"}, "notes_on_the_results": {"notes": ["The valence and conduction bands overlap, by at least 0.39 eV.", "When HSE06 is made self-consistent with spin–orbit coupling, any gap is still under 0.05 eV."]}, "run_times": {"this_property": ["HSE06 single point with band energies (11 atoms, 105 k-points, bands at 16 k-points): 50 s on 16 vCPUs (AMD EPYC).", "HSE06+SOC single point with band energies (11 atoms, 105 k-points, bands at 3 k-points): 4.6 min on 32 vCPUs (AMD EPYC).", "Together these used 2.7 vCPU-hours."]}}